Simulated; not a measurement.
{"formula": "C22H30CuN4O14S2", "space_group": "P-1", "property": "orbital make-up of the electronic states", "method": {"name": "r²SCAN+rVV10, with Löwdin's projections of the states", "program": "our DFT code", "known_error": "In our tests on 61 crystals, our DFT code and VASP agreed within 0.05 eV on a centre and 1 point on a share nine times in ten, but another choice of orbitals often changes a share by 10 to 60% of itself, and typically moves a centre by 0.1 eV, or by 0.3 for an early metal's d and 0.7 for a metal's p."}, "notes": ["Our DFT code projects the states on free atoms' orbitals, made orthogonal by Löwdin's method, and our own script averages over energy, so counts and shares are approximate.", "A shell's centre is the mean energy of the middle 80% of its filled states, over all its element's atoms, and its marks are the means around their 10% and 90% points. Its count includes its share of the bonds, so a formally empty shell has one too.", "Energies are from the valence-band top, and states are counted down to −12 eV. A shell may have gaps between its marks, so its centre is a mean and needn't be a level. Weight in a distant band can pull a mark far out, and the centre too.", "The shares of the highest filled and the lowest empty state are means over any states that are degenerate with them. Those within 0.3 eV can differ, since a flatter band nearby can outweigh that state.", "The rest of the states lies in shells that aren't named, such as most elements' outer s, or in no orbital, as between the atoms. Most metals' empty p shells aren't projected on, so their neighbours' counts and shares take in part of that weight.", "The remaining notes are on the crystal's structure and ground state.", "r²SCAN binds monovalent Cu in oxides too weakly against divalent Cu and the metal, by about 0.1 eV for each Cu atom in our test against measurement. So it makes Cu₂O unstable against CuO and Cu, though the real one is stable.", "Without a U, the gap in r²SCAN+rVV10 of a compound with moments on an open d shell can be several times too narrow.", "r²SCAN+rVV10 can choose the wrong magnetic order, or give one to a crystal that really has none."], "caution": "Some of these results are doubtful; see the notes after them.", "values": {"filled_shells": {"N 2p": {"electrons_per_atom": 3.6, "centre_eV": -5.48, "lower_mark_eV": -10.6, "upper_mark_eV": -2.0}, "H 1s": {"electrons_per_atom": 0.5, "centre_eV": -6.7, "lower_mark_eV": -10.1, "upper_mark_eV": -3.8}, "Cu 3d": {"electrons_per_atom": 9.3, "centre_eV": -2.22, "lower_mark_eV": -4.6, "upper_mark_eV": -0.6}, "C 2p": {"electrons_per_atom": 2.7, "centre_eV": -5.55, "lower_mark_eV": -10.4, "upper_mark_eV": -1.8}, "O 2p": {"electrons_per_atom": 4.9, "centre_eV": -4.11, "lower_mark_eV": -8.1, "upper_mark_eV": -1.7}, "S 3p": {"electrons_per_atom": 1.5, "centre_eV": -7.1, "lower_mark_eV": -9.7, "upper_mark_eV": -4.2}}, "shares_within_0.3_eV_of_the_valence_band_top_percent": {"N 2p": 39, "Cu 3d": 31, "C 2p": 11, "H 1s": 3, "O 2p": 2, "the rest": 14}, "shares_within_0.3_eV_of_the_conduction_band_bottom_percent": {"Cu 3d": 56, "N 2p": 25, "C 2p": 5, "H 1s": 2, "the rest": 12}, "shares_of_the_highest_filled_state_percent": {"N 2p": 39, "Cu 3d": 31, "C 2p": 11, "H 1s": 3, "O 2p": 2, "the rest": 14}, "shares_of_the_lowest_empty_state_percent": {"Cu 3d": 56, "N 2p": 25, "C 2p": 5, "H 1s": 2, "the rest": 12}, "other_spins_edge_below_the_valence_band_top_eV": 0.35, "other_spins_edge_above_the_conduction_band_bottom_eV": 0.9, "top_and_bottom_have_opposite_spins": true}, "structure": {"cell": {"a": 7.467, "b": 9.966, "c": 10.589, "alpha": 108.26, "beta": 109.55, "gamma": 101.4}, "sites": [["N", "2i", 0.1672, 0.2164, 0.0751], ["N", "2i", 0.2618, 0.9653, 0.074], ["H", "2i", -0.0054, 0.2299, 0.8839], ["H", "2i", 0.002, 0.6822, 0.3146], ["H", "2i", 0.0377, 0.6479, 0.6206], ["H", "2i", 0.1395, 0.5379, 0.6739], ["H", "2i", 0.1536, 0.3284, 0.6178], ["H", "2i", 0.174, 0.5005, 0.9696], ["H", "2i", 0.1651, 0.7797, 0.8801], ["H", "2i", 0.2585, 0.8924, 0.3841], ["H", "2i", 0.2742, 0.1465, 0.7726], ["H", "2i", 0.306, 0.9127, 0.6242], ["H", "2i", 0.3245, 0.6762, 0.6018], ["H", "2i", 0.3334, 0.7668, 0.4128], ["H", "2i", 0.4456, 0.6409, 0.2289], ["H", "2i", 0.4575, 0.6984, 0.9684], ["H", "2i", 0.5385, 0.4981, 0.38], ["Cu", "1a", 0, 0, 0], ["C", "2i", 0.1177, 0.2931, 0.9924], ["C", "2i", 0.2171, 0.445, 0.0421], ["C", "2i", 0.2835, 0.8431, 0.9903], ["C", "2i", 0.3213, 0.2881, 0.2097], ["C", "2i", 0.3685, 0.5211, 0.1841], ["C", "2i", 0.3889, 0.1988, 0.2988], ["C", "2i", 0.4037, 0.1145, 0.8177], ["C", "2i", 0.4093, 0.0541, 0.209], ["C", "2i", 0.4211, 0.4417, 0.2691], ["C", "2i", 0.4217, 0.984, 0.7336], ["C", "2i", 0.4486, 0.7992, 0.0403], ["O", "2i", 0.0152, 0.0468, 0.2378], ["O", "2i", 0.1325, 0.3795, 0.7035], ["O", "2i", 0.1664, 0.6334, 0.6617], ["O", "2i", 0.1788, 0.2942, 0.4434], ["O", "2i", 0.233, 0.7846, 0.3393], ["O", "2i", 0.2857, 0.0853, 0.4694], ["O", "2i", 0.4358, 0.7129, 0.5738], ["S", "2i", 0.1982, 0.1503, 0.3684]], "relaxed_in": "r²SCAN+rVV10", "starting_structure": "a measured one from the Crystallography Open Database"}, "ground_state": {"method": "r²SCAN+rVV10", "program": "our DFT code", "energy_above_hull_meV_per_atom": 190, "magnetic_order": "ferromagnetic", "kind_of_order_is_decided_in_this_method": false}, "notes_on_the_results": {"notes": ["What a shell has below the lowest energy that is counted, as in the 2s bands of N, O and F, is left out, so its count can be short. That limit may run through a band here, so the marks and centres of N 2p, H 1s and C 2p may depend on it.", "The remaining notes are on the crystal's structure and ground state.", "The magnetic order is undecided, since the lowest states are too close to rank with confidence. The spins lie 7.5 Å or more apart and hardly couple, so they would be paramagnetic at all but the lowest temperatures."]}, "run_times": {"this_property": ["Our DFT code, r²SCAN+rVV10 single point with density of states (73 atoms, 36 k-points, 378-point k-mesh for the density of states, spin-polarised): 5.4 min on 16 vCPUs (AMD EPYC)."]}}